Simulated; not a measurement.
{"step": "CH2CCC* + O* → CHCCC* + OH*", "face": "Ru(0001)", "about": "Part of a network of reactions for the thermal atomic layer deposition of Ru on itself. The slab was cut from the crystal at rev-vdW-DF2's lattice (a = 2.711, c = 4.276 Å), and is 6.4 Å thick, with its lowest 50% of atoms held. In rev-vdW-DF2's tests of this slab with Cl, CO and an adatom, a finer k-mesh than the energies' moved an energy of adsorption by up to 0.01 eV (0.5%), a wider cell (where the site was the same) by 0.01 eV (0.6%), and more held layers by 0.07 eV (3.3%), where the percentages are of those energies' mean size.", "method": "Plane-wave PAW DFT in our DFT code. rev-vdW-DF2 made the structures and vibrations, from starts that learned potentials proposed, and r²SCAN+rVV10, optB88-vdW and RPBE are single points on those structures. optB88-vdW is close kin to rev-vdW-DF2, so their agreement shows little, and RPBE has no dispersion, so it binds large fragments too weakly. A star marks what is adsorbed. Each fragment is alone in its cell on a clean face, where a film that grows is crowded and rough. Energies are electronic, with no zero-point energy unless they say so. The slab is Ru64, with its lowest 32 atoms held, in a cell of 1.02 nm² by 22.5 Å, with a dipole correction. Its k-mesh is 2×2 shifted for structures and 3×3 shifted for energies, which are extrapolated from a Gaussian smearing of 0.2 eV. Each energy had a search for lower electronic states. rev-vdW-DF2's also tested for a magnet, and the other methods have spin only where it found one. Wavenumbers are with the slab held still, so by the reduced mass the stretch of a bond to one of its atoms is too low, by up to about half where that atom is much the lighter. Reactants and products are each at their lowest found, and apart, from runs that aren't among those timed here. Atoms count as bonded within 1.22 times the sum of their covalent radii plus 0.1 Å, and hollows of different stacking aren't told apart.", "search": "The learned potential PET-MAD began 18 scans and 40 guesses with the bonds half made, and refined the lowest, which it also tried at 24 other places. Another learned potential climbed from 32 copies of the lowest tops. DFT tried 3 of the lowest paths, and a lower one may exist. Moves between sites and conformers are taken to be faster than the step. One calculator jumped between all these structures, which is the likely cause of any warning on its trajectory's energy.", "known_errors": ["Against 15 barriers of small molecules on Ru, Rh, Ir and NiAl, derived from measurements (three are those of functionals that match molecular beams, one of them RPBE), the mean absolute error was 0.41 eV (46% of the mean size) in rev-vdW-DF2, 0.50 (55%) in r²SCAN+rVV10, 0.35 (39%) in optB88-vdW and 0.16 (18%) in RPBE. On average rev-vdW-DF2 put the 7 from the gas 0.56 eV (77%) too low, the 5 splittings on the surface 0.29 eV (31%) too low and the 3 recombinations 0.28 eV (22%) too high. In rev-vdW-DF2, 29 differences between them of over 0.2 eV (0.87 on average) were 58% off, and 86% had the right sign. So rev-vdW-DF2 missed our pass mark (0.2 eV and 25%, with differences under 50% off and 85% right in sign). RPBE met it. Trends between faces are barely tested. No measured case had a halogen, a precursor or a large ligand, or was on Mo or a silicide.", "A random 162 steps were searched again on PET-MAD alone, about three times as hard and from another seed. In rev-vdW-DF2 its top was over 0.1 eV lower (about 14% of a typical barrier) in 24, and that much higher in 11. Only 10 of the lower ones were converged saddles that lead to the products, and those were at most 0.5 eV lower.", "As a test of the program alone, VASP made r²SCAN+rVV10 single points on the same structures for 1099 steps of smaller fragments without spin. Its barriers differed from our DFT code's by a mean 0.004 eV (0.6% of their mean size), and by at most 0.03."], "outcome": "The top is a saddle that was converged on DFT's forces, with a negative curvature along its mode. DFT relaxations from its two sides gave the structures before and after it. Those could stop at 0.05 eV/Å, so either may be a shelf and no true minimum.", "top_above_the_reactants_eV": {"rev-vdW-DF2": 1.73, "r²SCAN+rVV10": 1.8, "optB88-vdW": 1.82, "RPBE": 1.83, "range": "0.10 eV, 6% of their mean size (0.09 eV without RPBE)"}, "reaction_energy_eV": {"rev-vdW-DF2": 0.61, "r²SCAN+rVV10": 0.61, "optB88-vdW": 0.67, "RPBE": 0.66, "range": "0.06 eV, 9% of their mean size (0.06 eV without RPBE)", "signs": "agree"}, "rates": {"about": "By transition-state theory, at kT/h over the highest in free energy of the top and the two sides, with no tunnelling, diffusion or count of equivalent paths. Where two fragments meet, a constant is per site, and is to be multiplied by both coverages. The adsorbate's atoms vibrate harmonically on a rigid slab, with imaginary modes and those under 50 cm⁻¹ raised to that, which understates the entropy of what is loosely bound.", "°C": [200, 300, 400], "forward": {"rev-vdW-DF2_zero_point_change_to_the_top_eV": -0.18, "rev-vdW-DF2_prefactor_over_the_top_at_300_°C_per_s": "1.8e+13", "log10_rate_constant_per_s": {"rev-vdW-DF2": [-3.4, -0.4, 1.7], "r²SCAN+rVV10": [-4.2, -1.0, 1.2], "optB88-vdW": [-4.4, -1.2, 1.0], "RPBE": [-4.4, -1.3, 1.0], "range": [1.0, 0.9, 0.7], "range_without_RPBE": [1.0, 0.8, 0.7]}}, "backward": {"rev-vdW-DF2_zero_point_change_to_the_top_eV": -0.13, "rev-vdW-DF2_prefactor_over_the_top_at_300_°C_per_s": "4.4e+12", "log10_rate_constant_per_s": {"rev-vdW-DF2": [2.1, 3.9, 5.2], "r²SCAN+rVV10": [1.3, 3.3, 4.7], "optB88-vdW": [1.8, 3.7, 5.0], "RPBE": [1.6, 3.5, 4.9], "range": [0.8, 0.6, 0.5], "range_without_RPBE": [0.8, 0.6, 0.5]}}}, "in_rev-vdW-DF2": {"apart": {"CH2CCC*": "C to 3 Ru (×2); C to 2 Ru; C to 1 Ru", "O*": "O to 3 Ru", "CHCCC*": "C to 3 Ru; C to 2 Ru (×3)", "OH*": "O to 3 Ru"}, "along_the_path": {"before": {"eV_against_the_top_on_the_structures_mesh": -1.5, "parting_C4–H6_Å": 1.1, "forming_H6–O7_Å": 2.41, "bonded": "C to 3 Ru (×2); C to 2 Ru; C to 1 Ru; O to 3 Ru"}, "top": {"eV_against_the_top_on_the_structures_mesh": 0.0, "parting_C4–H6_Å": 1.47, "forming_H6–O7_Å": 1.28, "bonded": "C to 3 Ru; C to 2 Ru (×3); H to 1 Ru; O to 3 Ru"}, "after": {"eV_against_the_top_on_the_structures_mesh": -1.07, "parting_C4–H6_Å": 4.36, "forming_H6–O7_Å": 0.97, "bonded": "C to 3 Ru; C to 2 Ru (×3); O to 3 Ru"}}, "at_the_top": {"bonds_to_the_slab_Å": {"C1–Ru(s)": [1.93, 2.14, 2.27], "C2–Ru(s)": [2.23, 2.28], "C3–Ru(s)": [2.13, 2.18], "C4–Ru(s)": [2.16, 2.43], "H6–Ru(s)": [1.96], "O7–Ru(s)": [2.07, 2.08, 2.17]}, "own_bonds_Å": {"C1–C2": 1.34, "C2–C3": 1.36, "C3–C4": 1.38, "C4–H5": 1.09}, "bader_charge_e": -1.6, "bader_charges_e": {"C1": -0.36, "C2": -0.23, "C3": -0.29, "C4": -0.28, "H5": 0.09, "H6": 0.4, "O7": -0.94}, "work_function_eV": {"clean": 5.3, "with_it": 4.95}, "d_band_centre_of_the_bonded_atoms_when_clean_eV": -1.46, "largest_move_of_a_slab_atom_Å": 0.14, "wavenumbers_cm-1": "1605i 174 183 221 281 299 303 338 383 419 431 494 514 691 838 996 1041 1317 1394 1661 3045", "structure_Å": "C1 0.00 0.00 1.40; C2 1.18 0.47 1.85; C3 2.52 0.27 1.71; C4 3.89 0.21 1.91; H5 4.42 0.70 2.73; H6 4.24 -1.21 1.90; O7 4.39 -2.38 1.39; Ru(s) -1.13 -0.81 0.06; Ru(s) 0.33 1.67 0.10; Ru(s) 1.66 -0.77 0.06; Ru(s) 3.10 1.60 0.07; Ru(s) 4.45 -0.69 0.03; Ru(s) 2.99 -3.13 0.06; Ru(s) 5.80 -3.13 0.06"}}, "run_times": ["a search for a fragment's poses with the learned potential PET-MAD (70 atoms): 179 s on 16 vCPUs (AMD EPYC).", "a search for a step's saddles with the learned potential PET-MAD (71 atoms): 472 s on 16 vCPUs (AMD EPYC).", "rev-vdW-DF2 search for a saddle and its ends in our DFT code, with the learned potential PET-MAD choosing the steps (71 atoms): 737 s on 16 vCPUs (AMD EPYC).", "rev-vdW-DF2 relaxation of a slab in our DFT code (64 atoms): 29 s on 16 vCPUs (AMD EPYC).", "rev-vdW-DF2 single point on a slab in our DFT code, with a search for lower electronic states, 3 runs (64 to 71 atoms): 16 to 310 s each on 16 vCPUs (AMD EPYC).", "r²SCAN+rVV10 single point on a slab in our DFT code, with a search for lower electronic states, 2 runs (64 to 71 atoms): 130 to 153 s each on 16 vCPUs (AMD EPYC).", "optB88-vdW single point on a slab in our DFT code, with a search for lower electronic states, 2 runs (64 to 71 atoms): 32 to 54 s each on 16 vCPUs (AMD EPYC).", "RPBE single point on a slab in our DFT code, with a search for lower electronic states, 2 runs (64 to 71 atoms): 24 to 44 s each on 16 vCPUs (AMD EPYC).", "searches for saddles and their ends with a learned potential, and not DFT (71 atoms): 14 s on one shared H100.", "rev-vdW-DF2 force constants of an adsorbate by finite differences in our DFT code, 2 runs (71 atoms): 195 to 298 s each on 16 vCPUs (AMD EPYC)."]}